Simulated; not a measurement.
{"formula": "Ca3RuO6", "space_group": "P2_1/c", "property": "electric field gradients and quadrupole couplings", "method": {"name": "r²SCAN", "program": "dft", "known_error": "In our tests on 74 crystals, none a known magnet or with a U, 83 quadrupole couplings lay typically 10% from the measured ones, but small ones can be far off, and in four salts with nearly degenerate d orbitals Fe's Mössbauer splittings were mostly 1.6 to 3 times too large."}, "notes": ["The gradients are for atoms at rest. Vzz is the tensor's principal value of largest size. A coupling is the size of eQVzz/h, for the isotope's tabulated quadrupole moment Q (Stone, IAEA, INDC(NDS)-0833, 2021). A site's number counts its element's sites in the structure's order.", "The gradients are those of the magnetic state, whose order, uneven filling of the orbitals or slight distortion can give a site a gradient or an asymmetry that the structure's symmetry forbids. Where it makes a site's atoms differ, the largest is given. An NQR line leaves out the hyperfine field of that order, which would split it.", "The remaining notes are on the crystal's structure and ground state.", "Without a U, r²SCAN can turn an insulating oxide or halide with moments into a metal.", "r²SCAN can give a metal moments that are too large, or that the real one lacks, and can choose the wrong order."], "caution": "Some of these results are doubtful; see the notes after them.", "values": {"sites": {"Ca1": {"Vzz_1e21_V_per_m2": -1.29, "asymmetry": 0.73, "isotope": "43Ca", "quadrupole_coupling_size_MHz": 1.28, "highest_NQR_line_MHz": 0.258}, "Ca2": {"Vzz_1e21_V_per_m2": -2.57, "asymmetry": 0.8, "isotope": "43Ca", "quadrupole_coupling_size_MHz": 2.53, "highest_NQR_line_MHz": 0.506}, "Ru": {"Vzz_1e21_V_per_m2": -7.29, "asymmetry": 0.32, "isotope": "101Ru", "quadrupole_coupling_size_MHz": 81.1, "highest_NQR_line_MHz": 23.9}, "O1": {"Vzz_1e21_V_per_m2": 4.83, "asymmetry": 0.41, "Vzz_axis": "towards a neighbouring Ru", "isotope": "17O", "quadrupole_coupling_size_MHz": 2.99, "highest_NQR_line_MHz": 0.87}, "O2": {"Vzz_1e21_V_per_m2": 4.43, "asymmetry": 0.66, "Vzz_axis": "towards a neighbouring Ru", "isotope": "17O", "quadrupole_coupling_size_MHz": 2.74, "highest_NQR_line_MHz": 0.768}, "O3": {"Vzz_1e21_V_per_m2": -4.99, "asymmetry": 0.87, "Vzz_axis": "at 89° to its shortest bond (to Ru)", "isotope": "17O", "quadrupole_coupling_size_MHz": 3.09, "highest_NQR_line_MHz": 0.834}}}, "structure": {"cell": {"a": 5.511, "b": 5.788, "c": 9.641, "beta": 124.73}, "sites": [["Ca", "2a", 0, 0, 0], ["Ca", "4e", 0.2657, 0.0632, 0.7461], ["Ru", "2d", 0.5, 0, 0.5], ["O", "4e", 0.1592, 0.0478, 0.2749], ["O", "4e", 0.2735, 0.6791, 0.0555], ["O", "4e", 0.4009, 0.2242, 0.0688]], "relaxed_in": "r²SCAN", "starting_structure": "a guess, made by putting other elements into another crystal's structure, and relaxing or resizing it with learned potentials"}, "ground_state": {"method": "r²SCAN", "program": "dft", "energy_above_hull_meV_per_atom": 8, "magnetic_order": "ferromagnetic"}, "notes_on_the_results": {"notes": ["By Löwdin's projections, O1's p orbital along the axis of Vzz holds 1.57 electrons, and the two across it 1.68 each on average; O2's p orbital along the axis of Vzz holds 1.57 electrons, and the two across it 1.68 each on average; O3's p orbital along the axis of Vzz holds 1.72 electrons, and the two across it 1.60 each on average. These counts move charge from anions to cations, so they compare only between sites with like neighbours, and to about 0.03 electron. In our tests an imbalance of under 0.2 electron followed the gradient poorly.", "At Ca1, Ca2 and Ru, a coarser mesh of k-points may change the gradient by up to a quarter, or by 0.04 × 10²¹ V/m² where it is small.", "Where the asymmetry is near 1, Vzz's sign and axis say little.", "The remaining notes are on the crystal's structure and ground state.", "The ground state leaves out spin–orbit coupling, which is strong on Ru, and can change or remove the moments, and with them the order and any gap."]}, "run_times": {"this_property": ["r²SCAN single point with electric field gradients, 2 runs (20 atoms, spin-polarised): 50 s (350 k-points) and 96 s (720 k-points) on 16 vCPUs (AMD EPYC).", "r²SCAN single point (20 atoms, 576 k-points, spin-polarised): 1.9 min on 16 vCPUs (AMD EPYC).", "Together these used 69 vCPU-minutes."]}}